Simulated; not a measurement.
{"formula": "Sc4Cu3Al", "space_group": "P4/mmm", "property": "relaxed structure and formation energy", "method": {"name": "r²SCAN", "program": "dft", "known_error": "On alloys and other crystals with few anions or none in our tests, it missed measured formation enthalpies by 0.05 eV per atom and volumes by 1.5% on average. Its competing phases and elements may have used any of our builds. Put on one zero, their energies agreed within 0.13 meV per atom in nine of ten, but about one magnetic run in fifty ended in another state."}, "notes": ["A learned potential took the relaxation's first steps, and DFT finished it. No distortion of lower symmetry was looked for, except any that an order of spins or orbitals brings, so the crystal may be unstable against one.", "The hull is built from a list of measured and predicted phases of these elements, in the same method. Most of those were relaxed by a learned potential and then loosely by DFT, which in a few left the potential's cell as it was.", "In our tests the cohesive energies of 22 transition metals missed by 0.4 eV per atom on average, and a compound carries its elements' errors in proportion.", "The states at the Fermi level are averaged over about 0.1 eV.", "A label such as Cu1 counts that element's sites, in the structure's order.", "The formation energy is relative to hcp Sc (ferromagnetic in r²SCAN, unlike the real metal; the moments lower that metal by about 40 meV per Sc atom), fcc Cu and fcc Al.", "Our list of phases has no other structure of this formula, so none was compared."], "values": {"formation_energy_eV_per_atom": -0.309, "energy_above_hull_meV_per_atom": 23, "cohesive_energy_eV_per_atom": 4.23, "band_gap_eV": 0.0, "states_at_fermi_level_per_eV_per_atom": 0.59, "unenhanced_sommerfeld_coefficient_mJ_per_K2_per_mol_of_atoms": 1.4, "density_g_per_cm3": 4.67, "volume_Å3_per_atom": 17.68, "magnetic_order": "none", "dimensions_of_bonding": 3, "is_polar": false, "nearest_neighbours_Å": {"Sc–Cu": 2.8, "Sc–Al": 2.88}, "neighbours": {"Sc": "6 Cu (4 at 2.80 and 2 at 2.88 Å), 2 Al at 2.88 Å and 6 Sc (1 at 3.18, 4 at 3.27 and 1 at 3.45 Å)", "Cu1": "8 Sc at 2.80 Å and 6 Cu (4 at 3.27 and 2 at 3.31 Å)", "Cu2": "8 Sc at 2.88 Å, 4 Al at 3.27 Å and 2 Cu at 3.31 Å", "Cu3": "8 Sc at 2.80 Å, 4 Cu at 3.27 Å and 2 Al at 3.31 Å", "Al": "8 Sc at 2.88 Å and 6 Cu (4 at 3.27 and 2 at 3.31 Å)"}, "lowest_mixture_of_other_formulas": [{"formula": "ScCu", "space_group": "Pm-3m", "share_of_atoms": 0.625, "formation_energy_eV_per_atom": -0.27, "structure_is_from": "the Materials Project"}, {"formula": "Sc2Al", "space_group": "P6_3/mmc", "share_of_atoms": 0.188, "formation_energy_eV_per_atom": -0.376, "structure_is_from": "the Materials Project"}, {"formula": "ScCuAl", "space_group": "P-62m", "share_of_atoms": 0.188, "formation_energy_eV_per_atom": -0.493, "structure_is_by_analogy": true}], "energy_above_that_mixture_meV_per_atom": 23}, "structure": {"cell": {"a": 4.62, "c": 6.627}, "sites": [["Sc", "4i", 0, 0.5, 0.2397], ["Cu", "1a", 0, 0, 0], ["Cu", "1b", 0, 0, 0.5], ["Cu", "1c", 0.5, 0.5, 0], ["Al", "1d", 0.5, 0.5, 0.5]], "relaxed_in": "r²SCAN", "before_relaxation": {"source": "a calculated one from the Alexandria database", "space_group": "P4/mmm", "cell": {"a": 4.646, "c": 6.658}, "sites": [["Sc", "4i", 0, 0.5, 0.2409], ["Cu", "1a", 0, 0, 0], ["Cu", "1b", 0, 0, 0.5], ["Cu", "1c", 0.5, 0.5, 0], ["Al", "1d", 0.5, 0.5, 0.5]]}}, "notes_on_the_results": {"notes": ["The relaxed crystal is itself among the listed phases, one from Alexandria.", "No lower state came from starting with parallel spins."]}, "run_times": {"relaxation_and_ground_state": ["The learned potential PET-MAD, first guess at the structure, which DFT may not use (8 atoms): 13 s on 4 vCPUs (AMD EPYC).", "r²SCAN single point, 5 runs (8 atoms): from 6 s (216 k-points, light settings) to 13 s (640 k-points) on 4 vCPUs (AMD EPYC), summing to 48 s.", "r²SCAN relaxation (8 atoms, 256 k-points, 4 steps): 15 s on 4 vCPUs (AMD EPYC).", "r²SCAN single point with band energies (8 atoms, 288 k-points, bands at 157 k-points): 20 s on 4 vCPUs (AMD EPYC).", "Together these used 6.4 vCPU-minutes."]}}